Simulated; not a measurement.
{"material": "amorphous HfSiO₄", "defect": "Sb in place of Hf", "method": "These results are calculated by density functional theory, in the hybrid HSE06 unless a key names another functional. The film is modelled by 6 periodic cells, with no surface, which were chosen from 8 for a low energy, a wide gap and few dangling bonds. First the learned potential PET-MAD-S 1.6 quenched them from the melt at about 70 K/ps, with springs to keep hot anions from pairing. r²SCAN then aged each by keeping whichever of over 100 local disturbances lowered it, and r²SCAN+rVV10 relaxed it to zero stress. Plain r²SCAN then relaxed its atoms once more. Each site is a random Hf atom of a cell. The film only relaxes about the defect, and isn't melted or annealed with it, so an impurity that was there during growth may be bonded otherwise. Our plane-wave PAW DFT code relaxed each charge at fixed volume and spin, first in r²SCAN (500 eV) from distorted starts and from the neighbouring charges' structures, and then in HSE06 (450 eV) from the best of those, at Γ. Spin–orbit coupling and zero-point motion are left out. Charged cells have Kumagai and Oba's correction, and vertical levels that of Gake et al., both in our own code, with the film's dielectric constants from perturbation theory in r²SCAN, at Γ in one to three of its cells.", "known_error": "In our tests, mostly on vacancies, H and main-group guests in oxides and nitrides, a site's thermodynamic level in HSE06 moved by 0.05 eV in VASP at the same structures (root mean square), by 0.2 in a cell four times as large, and by 0.2 with 60% more starts, which moved a mean of six sites by 0.1. Most hardly moved, and a few by 1 eV or more. Those starts moved HSE06's vertical levels by 0.4 eV, and formation energies in both HSE06 and r²SCAN by 0.2, apart from two sites in Si₃N₄. Where we compared them, HSE06's gaps of such cells lay from about 1.5 eV under measured ones (SiO₂ and AlN) to about 1 over (Nb₂O₅), so whether a level near an edge is in a real film's gap isn't settled.", "check_against_measurements": "In HSE06, eleven vertical levels in amorphous oxides were 0.9 eV from measured absorption, photoemission and detrapping energies (root mean square), which misses our bar of 0.6, though an absorption also has the attraction that these leave out. The error in a change was 1.2 eV, against 2.1 for predicting none. HSE06's thermodynamic levels in two silicate glasses failed against redox potentials in melts: under 80% of pairs were in order, and changes were worse than predicting none. A melt compensates each charge and these cells don't, and the errors follow the defect's charge, by about 1 eV for each unit.", "definitions": "A level is the Fermi level at which two relaxed charges are equal in energy, whatever barrier lies between them. A vertical level keeps the atoms of its first charge, and has no attraction between electron and hole. Each method's edges are its own highest filled and lowest empty levels of the same cell with nothing added. They can be tail states, and they and the film's own traps can lie on the miscoordinated atoms that a fast quench leaves. U is the level at which a charge gains an electron less that at which it loses one. It is given only at sites where every carrier is on or beside the defect, and the spin on the Sb changes in both steps with no bond between anions made or broken, so its mean needn't be the difference of the mean levels. A carrier counts as spread if under about half of it lies in a sphere of 15 atoms' volume. So small a cell can't hold a shallow, hydrogen-like state. A state with no unpaired electron is spin-restricted. Each method has its own state of each charge, which is the lowest that it found, except that one with a spread carrier has to be 0.7 eV lower to count, and one with a carrier trapped elsewhere 0.5 eV. Charges that weren't tried can be lower, as the film itself can trap further carriers. A bond is any contact within 0.45 Å of the covalent radii's sum that no third atom bridges at over 80°. Formation energies have the Fermi level at the method's own valence edge, and exchange atoms with rhombohedral Sb and hcp Hf. They leave out what the glass itself gained, where undoing the defect shows a gain. If the Sb held all the change, its formal valence would be the charge plus 4. An atom's spin or share is that in its Voronoi cell.", "charges_tried": ["+1", "0", "−1"], "site": "2 of 6", "place_angstrom": [9.53, 5.81, 10.0], "bonds_of_the_Hf_that_was_there_in_r2scan": "O at 2.11, O at 2.12, O at 2.12, O at 2.18, O at 2.19, O at 2.23, O at 2.28, O at 2.71 Å", "the_host_cells_atoms_by_number_of_bonds_in_r2scan": {"Hf": {"5": 3, "6": 8, "7": 5, "8": 2}, "O": {"2": 35, "3": 32, "4": 5}, "Si": {"4": 18}}, "structure_before_relaxing_made_from_the_r2scan_host": {"lattice_angstrom": [[11.216, -0.168, -0.146], [-0.168, 11.274, -0.493], [-0.139, -0.49, 11.715]], "positions_angstrom": {"Hf1": [1.93, 1.25, 8.39], "Hf2": [2.91, 9.06, 1.54], "Hf3": [10.09, 8.39, 4.92], "Hf4": [0.16, 4.84, 1.02], "Hf5": [2.87, 10.13, 9.76], "Hf6": [6.29, 4.38, 2.33], "Hf7": [3.73, 6.86, 9.02], "Hf8": [10.75, 9.46, 1.72], "Hf9": [5.75, 0.67, 1.84], "Hf10": [1.45, 8.65, 7.02], "Hf11": [9.83, 2.53, 3.53], "Hf12": [9.43, 9.12, 8.58], "Hf13": [6.83, 5.53, 8.17], "Hf14": [1.08, 7.36, 10.75], "Hf15": [6.08, 7.21, 0.32], "Hf16": [0.97, 0.13, 5.03], "Hf17": [6.47, 8.53, 9.3], "O18": [9.74, 5.62, 2.14], "O19": [7.27, 0.01, 6.18], "O20": [1.06, 9.47, 5.3], "O21": [1.35, 10.7, 2.19], "O22": [5.61, 6.73, 10.04], "O23": [9.31, 8.12, 2.23], "O24": [11.22, 6.27, -0.28], "O25": [7.49, 9.39, 7.6], "O26": [4.58, 8.04, 1.12], "O27": [2.6, 1.83, 1.89], "O28": [9.45, 2.21, 8.17], "O29": [4.78, 4.81, 3.42], "O30": [7.71, 4.03, 3.76], "O31": [6.89, 4.81, 6.34], "O32": [3.09, 2.79, 7.92], "O33": [0.94, 1.02, 6.74], "O34": [7.64, 3.45, 0.33], "O35": [2.51, 5.75, 4.5], "O36": [10.19, -0.3, 8.95], "O37": [7.93, 9.89, 9.94], "O38": [8.47, 1.25, 4.09], "O39": [7.17, 4.47, 9.86], "O40": [9.7, 3.88, 11.03], "O41": [3.83, 0.64, 9.33], "O42": [7.16, 6.43, 2.04], "O43": [5.62, 9.14, 5.75], "O44": [0.48, 1.97, 9.48], "O45": [6.55, 2.37, 5.43], "O46": [9.89, 2.95, 1.48], "O47": [4.76, 4.96, 8.35], "O48": [11.25, 4.01, 7.08], "O49": [0.69, 6.78, 6.68], "O50": [2.0, 0.77, -0.49], "O51": [8.05, 7.11, 8.97], "O52": [5.71, 2.35, 10.27], "O53": [11.26, 1.35, 3.76], "O54": [1.95, -0.84, 8.53], "O55": [7.51, 0.28, 1.08], "O56": [3.42, 7.96, 6.87], "O57": [9.55, 10.2, 0.39], "O58": [0.28, 7.05, 3.86], "O59": [8.51, 6.8, -0.02], "O60": [8.97, 4.82, 8.13], "O61": [2.76, 0.8, 4.42], "O62": [4.92, 6.66, 5.15], "O63": [4.0, 4.26, 5.93], "O64": [10.4, 7.92, 9.88], "O65": [4.52, 8.95, 9.31], "O66": [2.79, 6.28, 10.58], "O67": [2.41, 8.95, 11.32], "O68": [0.91, 8.43, 1.08], "O69": [9.02, 3.35, 5.86], "O70": [3.8, 10.9, 1.83], "O71": [0.2, 5.91, 9.16], "O72": [5.77, 7.29, 7.58], "O73": [6.1, 0.27, 3.76], "O74": [1.98, 8.13, 9.0], "O75": [10.45, 9.96, 3.64], "O76": [1.57, 5.7, 2.08], "O77": [9.32, 1.36, 10.7], "O78": [4.89, 0.57, -0.14], "O79": [2.42, 5.34, 7.86], "O80": [9.3, 6.49, 4.73], "O81": [10.82, 4.25, 3.93], "O82": [3.54, 2.85, -0.38], "O83": [6.97, 9.04, -0.13], "O84": [8.25, 8.99, 5.14], "O85": [5.72, 2.57, 1.97], "O86": [-0.79, 8.85, 7.06], "O87": [5.74, 5.06, 0.31], "O88": [2.63, 7.98, 3.17], "O89": [1.11, 3.29, 0.37], "Si90": [7.08, 0.92, 4.85], "Si91": [2.23, 2.15, 0.32], "Si92": [10.29, 5.73, 3.76], "Si93": [9.19, 3.06, 0.0], "Si94": [7.47, 3.69, 5.36], "Si95": [4.91, 7.8, 6.26], "Si96": [8.21, -0.95, 0.35], "Si97": [8.7, 6.79, 1.59], "Si98": [3.6, 4.21, 7.48], "Si99": [6.42, 3.61, 10.97], "Si100": [4.05, 5.35, 4.75], "Si101": [7.13, 9.71, 6.02], "Si102": [10.17, 1.27, 9.29], "Si103": [1.81, 6.64, 3.36], "Si104": [4.61, 1.87, -1.09], "Si105": [2.7, 0.56, 2.85], "Si106": [0.77, 5.55, 7.69], "Si107": [9.69, 3.58, 7.34], "Sb108": [9.53, 5.81, 10.0]}}, "gap_in_hse06_ev": 6.01, "gap_in_r2scan_ev": 4.84, "levels": [{"charges": "+1/0", "above_valence_edge_in_hse06_ev": 2.51, "below_conduction_edge_in_hse06_ev": 3.5, "above_valence_edge_in_r2scan_ev": 1.68}, {"charges": "0/−1", "above_valence_edge_in_hse06_ev": 1.99, "below_conduction_edge_in_hse06_ev": 4.02, "above_valence_edge_in_r2scan_ev": 1.27}, {"charges": "+1/−1", "above_valence_edge_in_hse06_ev": 2.25, "below_conduction_edge_in_hse06_ev": 3.76, "above_valence_edge_in_r2scan_ev": 1.47}], "vertical_levels": [{"from_charge": "+1", "to_charge": "0", "above_valence_edge_in_hse06_ev": 4.18, "below_conduction_edge_in_hse06_ev": 1.83}, {"from_charge": "0", "to_charge": "+1", "above_valence_edge_in_hse06_ev": 0.95, "below_conduction_edge_in_hse06_ev": 5.06}, {"from_charge": "0", "to_charge": "−1", "above_valence_edge_in_hse06_ev": 3.52, "below_conduction_edge_in_hse06_ev": 2.49}, {"from_charge": "−1", "to_charge": "0", "above_valence_edge_in_hse06_ev": 0.67, "below_conduction_edge_in_hse06_ev": 5.34}], "u_by_charge_in_hse06_ev": {"0": -0.52}, "states_in_hse06": [{"charge": "+1", "unpaired_electrons": 0, "lowest_of_the_charges_tried_at_fermi_levels": "below 2.25 eV", "formation_energy_in_r2scan_ev": 6.73, "correction_included_in_hse06_ev": 0.07, "bonds_of_the_added_Sb": "O at 2.00, O at 2.01, O at 2.04, O at 2.06, O at 2.08, O at 2.14, O at 2.26 Å", "unpaired_electrons_tried_in_either_method": [0], "starts": {"HSE06": 1, "r²SCAN": 7}, "largest_force_ev_per_angstrom": 0.041, "relaxed_positions_of_atoms_that_moved_over_0.15_angstrom": {"O23": [9.31, 8.11, 1.97], "O39": [7.02, 4.34, 9.76], "O42": [7.21, 6.41, 1.88], "O59": [8.54, 6.64, -0.21], "Si97": [8.74, 6.75, 1.42], "Sb108": [9.63, 5.92, 9.95]}}, {"charge": "0", "unpaired_electrons": 1, "carriers": "on or beside the defect", "formation_energy_in_r2scan_ev": 8.41, "bonds_of_the_added_Sb": "O at 2.02, O at 2.12, O at 2.12, O at 2.13, O at 2.32, O at 2.40, O at 2.44 Å", "atoms_with_most_spin": [{"atom": "Sb108", "spin": 0.36}, {"atom": "O60", "spin": 0.12, "from_the_added_atom_angstrom": 2.4, "bonds": "Si at 1.62, Hf at 2.15, Sb at 2.44 Å"}], "unpaired_electrons_tried_in_either_method": [1], "starts": {"HSE06": 1, "r²SCAN": 12}, "largest_force_ev_per_angstrom": 0.028, "relaxed_positions_of_atoms_that_moved_over_0.15_angstrom": {"Sb108": [9.66, 5.92, 10.07]}}, {"charge": "−1", "unpaired_electrons": 0, "carriers": "on or beside the defect", "lowest_of_the_charges_tried_at_fermi_levels": "above 2.25 eV", "formation_energy_in_r2scan_ev": 9.68, "correction_included_in_hse06_ev": 0.2, "bonds_of_the_added_Sb": "O at 2.05, O at 2.10, O at 2.12, O at 2.45 Å", "unpaired_electrons_tried_in_either_method": [0, 2], "starts": {"HSE06": 1, "r²SCAN": 19}, "largest_force_ev_per_angstrom": 0.033, "relaxed_positions_of_atoms_that_moved_over_0.15_angstrom": {"Hf3": [9.72, 8.32, 4.85], "Hf8": [10.81, 9.41, 1.86], "Hf16": [1.12, 0.1, 5.12], "O19": [7.12, 0.06, 6.13], "O20": [1.63, 9.65, 5.4], "O23": [9.27, 8.11, 2.57], "O25": [7.27, 9.65, 7.63], "O36": [10.1, -0.3, 8.79], "O37": [8.1, 9.82, 9.98], "O40": [9.81, 3.78, 11.13], "O42": [7.07, 6.42, 2.23], "O43": [5.39, 9.22, 5.78], "O51": [8.02, 7.35, 8.67], "O57": [9.49, 10.06, 0.59], "O59": [8.36, 7.02, 0.25], "O60": [8.91, 4.82, 7.93], "O64": [10.67, 8.17, 9.74], "O75": [10.64, 9.81, 3.84], "O80": [9.28, 6.32, 4.77], "O81": [10.89, 4.19, 3.75], "O83": [6.86, 9.17, -0.15], "O84": [7.95, 8.95, 5.19], "O86": [-0.81, 8.91, 6.85], "Si97": [8.59, 6.84, 1.82], "Si101": [6.89, 9.8, 6.07], "Sb108": [9.68, 5.64, 10.11]}}]}